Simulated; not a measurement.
{"formula": "SnIrS", "space_group": "P2_1/c", "property": "band gap under pressure", "method": {"name": "r²SCAN, from cells of slightly less and more volume with the shape and atoms relaxed, at 0 K", "program": "dft", "known_error": "In our tests of r²SCAN on nine mostly stiff crystals without moments, the gap's dE/d ln V was on average 1.0 eV from the measured one and its dE/dP 7 meV per GPa, though a soft crystal's error per GPa can be many times that."}, "notes": ["The slopes leave out spin–orbit coupling, which can change them."], "caution": "Some of these results are doubtful; see the notes after them.", "values": {"gap_slope_with_pressure_meV_per_GPa": -4.1, "gap_slope_with_log_volume_eV": 0.51, "least_direct_gap_slope_with_log_volume_eV": -2.67, "hydrostatic_bulk_modulus_GPa": 126}, "structure": {"cell": {"a": 6.211, "b": 6.248, "c": 6.449, "beta": 114.25}, "sites": [["Sn", "4e", 0.1676, 0.1368, 0.3192], ["Ir", "4e", 0.2527, 0.5135, 0.2148], ["S", "4e", 0.3457, 0.6226, 0.6179]], "relaxed_in": "r²SCAN", "starting_structure": "a guess, made by putting other elements into a known structure and scaling its cell"}, "ground_state": {"method": "r²SCAN", "program": "dft", "energy_above_hull_meV_per_atom": 110, "band_gap_eV": 0.35, "band_gap_with_spin_orbit_eV": 0.31, "magnetic_order": "none"}, "notes_on_the_results": {"notes": ["With 1% less and more volume (steps of 0.01 in ln V), and the shape and atoms relaxed, the pressure changes by +1.29 and −1.23 GPa, which is a bulk modulus of 126 GPa. Each 1% of volume changes a by 0.36%, b by 0.26% and c by 0.28%, and the angles too.", "The r²SCAN gap changes by −5 meV when squeezed and by +5 meV when stretched, so dE/d ln V is 0.51 eV and dE/dP is −4.1 meV per GPa.", "The least direct gap changes by +27 meV when squeezed and by −27 meV when stretched, so its dE/d ln V is −2.67 eV and its dE/dP is 21.2 meV per GPa.", "A slope of under 1 eV in the volume is within the method's error, so even its sign is unsure.", "The remaining notes are on the crystal's structure and ground state.", "The crystal lies 110 meV per atom above another structure of this formula, one from our own calculations in space group P2_1/c too but with its atoms arranged differently.", "In r²SCAN, a gap as narrow as this crystal's is often half the real one, or less."]}, "run_times": {"this_property": ["r²SCAN relaxation in a fixed cell, 7 runs (12 atoms, 180 k-points): from 13 s (1 step) to 27 s (6 steps) on 16 vCPUs (AMD EPYC), summing to 2.5 min.", "r²SCAN single point with band energies, 3 runs (12 atoms, bands at 57 k-points): from 6 s (5×5×5 k-mesh) to 9 s (96 k-points) on 16 vCPUs (AMD EPYC), summing to 22 s.", "Together these used 45 vCPU-minutes."]}}